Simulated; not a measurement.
{"formula": "Mg5Ni6Sn", "space_group": "Cmmm", "property": "relaxed structure and formation energy", "method": {"name": "r²SCAN", "program": "dft", "known_error": "On magnetic metals in our tests, it missed measured formation enthalpies by 0.08 eV per atom and volumes by 2% on average. Its competing phases and elements may have used any of our builds. Put on one zero, their energies agreed within 0.13 meV per atom in nine of ten, but about one magnetic run in fifty ended in another state."}, "notes": ["A learned potential took the relaxation's first steps, and DFT finished it. No distortion of lower symmetry was looked for, except any that an order of spins or orbitals brings, so the crystal may be unstable against one.", "The values with spin–orbit coupling rest on a further run, with no atom moved and the spins started along c. All the others leave it out.", "The hull is built from a list of measured and predicted phases of these elements, in the same method. Most of those were relaxed by a learned potential and then loosely by DFT, which in a few left the potential's cell as it was.", "In our tests the cohesive energies of 22 transition metals missed by 0.4 eV per atom on average, and a compound carries its elements' errors in proportion.", "The states at the Fermi level are averaged over about 0.1 eV.", "A label such as Mg1 counts that element's sites, in the structure's order.", "The formation energy is relative to hcp Mg, ferromagnetic fcc Ni and grey Sn.", "Our list of phases has no other structure of this formula, so none was compared.", "r²SCAN puts grey tin, the reference for Sn, about 0.1 eV per atom too far below white tin, the metal (against the real difference in Mehl et al., arXiv:2010.07168). So a metal's formation energy can be about 0.1 eV too high for each Sn atom, as our fit to measured intermetallics also finds, with a wide scatter. That changes its energy above the hull only where elemental Sn is a competing phase."], "caution": "Some of these results are doubtful; see the notes after them.", "values": {"formation_energy_eV_per_atom": -0.139, "energy_above_hull_meV_per_atom": 54, "cohesive_energy_eV_per_atom": 3.45, "band_gap_eV": 0.0, "states_at_fermi_level_per_eV_per_atom": 0.57, "unenhanced_sommerfeld_coefficient_mJ_per_K2_per_mol_of_atoms": 1.35, "density_g_per_cm3": 5.87, "volume_Å3_per_atom": 13.96, "magnetic_order": "ferromagnetic", "kind_of_order_is_decided_in_this_method": false, "net_moment_μB_per_formula_unit": 1.54, "formation_energy_with_spin_orbit_eV_per_atom": -0.139, "band_gap_with_spin_orbit_eV": 0.0, "states_at_fermi_level_with_spin_orbit_per_eV_per_atom": 0.55, "dimensions_of_bonding": 3, "is_polar": false, "nearest_neighbours_Å": {"Mg–Ni": 2.61, "Ni–Sn": 2.61}, "neighbours": {"Mg1": "8 Ni (4 at 2.62 and 4 at 2.63 Å), 2 Sn at 3.04 Å and 4 Mg at 3.04 Å", "Mg2": "8 Ni (4 at 2.63 and 4 at 2.64 Å) and 6 Mg (2 at 3.01 and 4 at 3.04 Å)", "Mg3": "8 Ni (2 at 2.61, 4 at 2.62 and 2 at 2.65 Å), 4 Mg (2 at 2.98 and 2 at 3.04 Å) and 2 Sn at 3.06 Å", "Ni1": "2 Sn at 2.62 Å, 6 Mg (2 at 2.63, 2 at 2.64 and 2 at 2.65 Å) and 6 Ni (5 at 3.02 and 1 at 3.06 Å)", "Ni2": "7 Mg at 2.61 to 2.64 Å, 1 Sn at 2.61 Å and 6 Ni (3 at 3.02, 1 at 3.05 and 2 at 3.06 Å)", "Sn": "8 Ni (4 at 2.61 and 4 at 2.62 Å) and 6 Mg (2 at 3.04 and 4 at 3.06 Å)"}, "lowest_mixture_of_other_formulas": [{"formula": "MgNi2", "space_group": "P6_3/mmc", "share_of_atoms": 0.5, "formation_energy_eV_per_atom": -0.167, "structure_is_from": "the Materials Project"}, {"formula": "Mg3Ni2Sn", "space_group": "Fd-3m", "share_of_atoms": 0.5, "formation_energy_eV_per_atom": -0.219, "structure_is_by_analogy": true}], "energy_above_that_mixture_meV_per_atom": 54}, "structure": {"cell": {"a": 4.287, "b": 12.868, "c": 6.075}, "sites": [["Mg", "2a", 0, 0, 0], ["Mg", "4i", 0, 0.3323, 0], ["Mg", "4j", 0, 0.3306, 0.5], ["Ni", "4l", 0, 0.5, 0.2517], ["Ni", "8n", 0, 0.1653, 0.2512], ["Sn", "2d", 0, 0, 0.5]], "relaxed_in": "r²SCAN", "before_relaxation": {"source": "a calculated one from the Alexandria database", "space_group": "Cmmm", "cell": {"a": 4.362, "b": 13.102, "c": 6.035}, "sites": [["Mg", "2a", 0, 0, 0], ["Mg", "4i", 0, 0.3322, 0], ["Mg", "4j", 0, 0.3297, 0.5], ["Ni", "4l", 0, 0.5, 0.2527], ["Ni", "8n", 0, 0.1647, 0.2504], ["Sn", "2d", 0, 0, 0.5]]}}, "notes_on_the_results": {"notes": ["The relaxed crystal is itself among the listed phases, one from Alexandria.", "The magnetic order is undecided, since the lowest states are too close to rank with confidence. DFT often gives a metal weak moments that the real one lacks, so this one's may not be real."]}, "run_times": {"relaxation_and_ground_state": ["The learned potential PET-OMat, first guess at the structure, which DFT may not use (12 atoms): 8 s on 4 vCPUs (Intel Xeon).", "r²SCAN single point, 9 runs (12 atoms): from 14 s (192 k-points, light settings) to 62 s (192 k-points, spin-polarised, light settings) on 4 vCPUs (AMD EPYC), summing to 5.2 min.", "r²SCAN single point, 27 runs (spin-polarised): from 12 s to 31 s (both of those: 12 atoms, 192 k-points, light settings) on 16 vCPUs, summing to 8.1 min.", "r²SCAN relaxation, 2 runs (12 atoms): 22 s (216 k-points, spin-polarised, 5 steps) and 34 s (540 k-points, 6 steps) on 16 vCPUs.", "r²SCAN single point (12 atoms, 192 k-points, spin-polarised, light settings): 6.3 min on 4 vCPUs (AMD EPYC).", "r²SCAN single point (12 atoms, 192 k-points, spin-polarised, light settings): 3.1 min on 16 vCPUs (AMD EPYC).", "r²SCAN single point with band energies (12 atoms, 540 k-points, bands at 238 k-points, spin-polarised): 54 s on 16 vCPUs (Intel Xeon).", "r²SCAN single point with density of states (12 atoms, 144 k-points, 1,152-point k-mesh for the density of states, spin-polarised): 32 s on 16 vCPUs (Intel Xeon).", "r²SCAN+SOC single point with density of states (12 atoms, 144 k-points, 1,152-point k-mesh for the density of states): 80 s on 16 vCPUs (Intel Xeon).", "Together these used 4.7 vCPU-hours."]}}